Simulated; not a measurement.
{"formula": "Na4GaCl5", "space_group": "C2/m", "property": "electric field gradients and quadrupole couplings", "method": {"name": "r²SCAN", "program": "dft", "known_error": "In our tests on 74 crystals, 83 quadrupole couplings of various elements lay typically 10% from the measured ones, and within 25% four times in five, though small ones can be far off."}, "notes": ["The gradients are for atoms at rest. Vzz is the tensor's principal value of largest size. A coupling is the size of eQVzz/h, for the isotope's tabulated quadrupole moment Q (Stone, IAEA, INDC(NDS)-0833, 2021). A site's number counts its element's sites in the structure's order.", "The remaining notes are on the crystal's structure and ground state.", "The gap of a halide in r²SCAN is typically 25 to 35% too narrow, by our tests."], "caution": "Some of these results are doubtful; see the notes after them.", "values": {"sites": {"Na1": {"Vzz_1e21_V_per_m2": 0.23, "asymmetry": 0.15, "isotope": "23Na", "quadrupole_coupling_size_MHz": 0.57, "highest_NQR_line_MHz": 0.286}, "Na2": {"Vzz_1e21_V_per_m2": -0.135, "asymmetry": 0.48, "isotope": "23Na", "quadrupole_coupling_size_MHz": 0.339, "highest_NQR_line_MHz": 0.176}, "Ga": {"Vzz_1e21_V_per_m2": 0.6, "asymmetry": 0.61, "isotope": "69Ga", "quadrupole_coupling_size_MHz": 2.47, "highest_NQR_line_MHz": 1.31}, "Cl1": {"Vzz_1e21_V_per_m2": -0.138, "asymmetry": 0.86, "Vzz_axis": "at 75° to its shortest bond (to Na)", "isotope": "35Cl", "quadrupole_coupling_size_MHz": 0.273, "highest_NQR_line_MHz": 0.153}, "Cl2": {"Vzz_1e21_V_per_m2": 0.86, "asymmetry": 0.48, "Vzz_axis": "along its bonds to Ga and Na", "isotope": "35Cl", "quadrupole_coupling_size_MHz": 1.7, "highest_NQR_line_MHz": 0.88}, "Cl3": {"Vzz_1e21_V_per_m2": 1.01, "asymmetry": 0.58, "Vzz_axis": "at 47° to its shortest bond (to Na)", "isotope": "35Cl", "quadrupole_coupling_size_MHz": 2.0, "highest_NQR_line_MHz": 1.05}}}, "structure": {"cell": {"a": 13.43, "b": 4.008, "c": 9.946, "beta": 119.77}, "sites": [["Na", "4i", 0.2034, 0, 0.7949], ["Na", "4i", 0.404, 0, 0.6013], ["Ga", "2a", 0, 0, 0], ["Cl", "2c", 0, 0, 0.5], ["Cl", "4i", 0.204, 0, 0.3115], ["Cl", "4i", 0.3914, 0, 0.1091]], "relaxed_in": "r²SCAN", "starting_structure": "a calculated one from the Alexandria database"}, "ground_state": {"method": "r²SCAN", "program": "dft", "energy_above_hull_meV_per_atom": 68, "magnetic_order": "none"}, "notes_on_the_results": {"notes": ["By Löwdin's projections, Cl1's p orbital along the axis of Vzz holds 1.93 electrons, and the two across it 1.93 each on average; Cl2's p orbital along the axis of Vzz holds 1.86 electrons, and the two across it 1.92 each on average; Cl3's p orbital along the axis of Vzz holds 1.85 electrons, and the two across it 1.89 each on average. These counts move charge from anions to cations, so they compare only between sites with like neighbours, and to about 0.03 electron. In our tests an imbalance of under 0.2 electron followed the gradient poorly.", "Where the asymmetry is near 1, Vzz's sign and axis say little."]}, "run_times": {"this_property": ["r²SCAN single point with electric field gradients (10 atoms, 189 k-points): 13 s on 4 vCPUs (Intel Xeon).", "r²SCAN single point (10 atoms, 189 k-points): 15 s on 4 vCPUs (Intel Xeon).", "Together these used 1.9 vCPU-minutes."]}}